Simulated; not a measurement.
{"formula": "Y16Mg3Ni4Al", "space_group": "R3m", "property": "relaxed structure and formation energy", "method": {"name": "r²SCAN", "program": "dft", "known_error": "On alloys and other crystals with few anions or none in our tests, it missed measured formation enthalpies by 0.05 eV per atom and volumes by 1.5% on average. Its competing phases and elements may have used any of our builds. Put on one zero, their energies agreed within 0.13 meV per atom in nine of ten, but about one magnetic run in fifty ended in another state."}, "notes": ["A learned potential took the relaxation's first steps, and DFT finished it. No distortion of lower symmetry was looked for, except any that an order of spins or orbitals brings, so the crystal may be unstable against one.", "The hull is built from a list of measured and predicted phases of these elements, in the same method. Most of those were relaxed by a learned potential and then loosely by DFT, which in a few left the potential's cell as it was.", "In our tests the cohesive energies of 22 transition metals missed by 0.4 eV per atom on average, and a compound carries its elements' errors in proportion.", "The states at the Fermi level are averaged over about 0.1 eV.", "A label such as Y1 counts that element's sites, in the structure's order.", "Our list of phases has no other structure of this formula, so none was compared.", "The relaxed crystal is itself among the listed phases, one from the Materials Project."], "caution": "Some of these results are doubtful; see the notes after them.", "values": {"formation_energy_eV_per_atom": -0.215, "energy_above_hull_meV_per_atom": 0, "cohesive_energy_eV_per_atom": 4.1, "band_gap_eV": 0.0, "states_at_fermi_level_per_eV_per_atom": 1.03, "unenhanced_sommerfeld_coefficient_mJ_per_K2_per_mol_of_atoms": 2.43, "density_g_per_cm3": 4.61, "volume_Å3_per_atom": 26.39, "magnetic_order": "ferromagnetic", "kind_of_order_is_decided_in_this_method": false, "net_moment_μB_per_formula_unit": 1.43, "dimensions_of_bonding": 3, "is_polar": true, "nearest_neighbours_Å": {"Y–Ni": 2.8, "Mg–Mg": 3.01, "Mg–Al": 3.03, "Y–Al": 3.21, "Y–Mg": 3.34}, "neighbours": {"Y1": "3 Ni at 2.80 Å, 3 Mg at 3.52 Å and 9 Y (3 at 3.53, 3 at 3.69 and 3 at 3.70 Å)", "Y2": "1 Al at 3.21 Å, 1 Mg at 3.38 Å, 10 Y at 3.45 to 3.65 Å and 2 Ni at 3.50 Å", "Y3": "2 Ni at 2.82 Å (153° apart), 1 Mg at 3.46 Å, 1 Al at 3.50 Å and 10 Y at 3.59 to 3.68 Å", "Y4": "3 Ni (2 at 2.80 and 1 at 2.81 Å), 2 Mg at 3.44 Å, 9 Y at 3.45 to 3.77 Å and 1 Al at 3.48 Å", "Y5": "2 Ni at 2.80 and 2.81 Å (155° apart), 2 Mg at 3.57 Å and 10 Y at 3.61 to 3.69 Å", "Y6": "2 Mg at 3.34 Å, 2 Ni at 3.46 and 3.50 Å and 10 Y at 3.50 to 3.62 Å", "Mg": "2 Mg at 3.01 Å, 1 Al at 3.03 Å and 9 Y at 3.34 to 3.57 Å [icosahedron]", "Ni1 and Ni2": "9 Y (6 at 2.80 to 2.82 and 3 at 3.46 to 3.50 Å)", "Al": "3 Mg at 3.03 Å and 9 Y (3 at 3.21, 3 at 3.48 and 3 at 3.50 Å) [icosahedron]"}, "lowest_mixture_of_other_formulas": [{"formula": "Y4MgNi", "space_group": "F-43m", "share_of_atoms": 0.5, "formation_energy_eV_per_atom": -0.179, "structure_is_from": "the Materials Project"}, {"formula": "Y8MgNi2Al", "space_group": "Imm2", "share_of_atoms": 0.5, "formation_energy_eV_per_atom": -0.251, "structure_is_by_analogy": true}], "energy_above_that_mixture_meV_per_atom": -1}, "structure": {"cell": {"a": 9.671, "c": 23.462}, "sites": [["Y", "3a", 0, 0, 0], ["Y", "9b", 0.1229, 0.8771, 0.6587], ["Y", "9b", 0.1268, 0.8732, 0.4084], ["Y", "9b", 0.2033, 0.7967, 0.7942], ["Y", "9b", 0.2087, 0.7913, 0.9499], ["Y", "9b", 0.2091, 0.7909, 0.2], ["Mg", "9b", 0.2297, 0.7703, 0.5362], ["Ni", "3a", 0, 0, 0.203], ["Ni", "9b", 0.1444, 0.8556, 0.0598], ["Al", "3a", 0, 0, 0.7636]], "relaxed_in": "r²SCAN", "before_relaxation": {"source": "a calculated one from the Materials Project", "space_group": "R3m", "cell": {"a": 9.69, "c": 23.464}, "sites": [["Y", "3a", 0, 0, 0], ["Y", "9b", 0.122, 0.878, 0.6602], ["Y", "9b", 0.1267, 0.8733, 0.4103], ["Y", "9b", 0.202, 0.798, 0.7958], ["Y", "9b", 0.2088, 0.7912, 0.9518], ["Y", "9b", 0.2099, 0.7901, 0.2019], ["Mg", "9b", 0.2285, 0.7715, 0.5385], ["Ni", "3a", 0, 0, 0.2044], ["Ni", "9b", 0.1439, 0.8561, 0.0609], ["Al", "3a", 0, 0, 0.7653]]}}, "notes_on_the_results": {"notes": ["The formation energy is relative to hcp Y (ferromagnetic in r²SCAN, unlike the real metal; the moments lower that metal by about 40 meV per Y atom), hcp Mg, ferromagnetic fcc Ni and fcc Al.", "The magnetic order is undecided, since a rougher run with opposed spins, which are slight within the atomic spheres, ended near or below parallel spins and wasn't followed up. DFT often gives a metal weak moments that the real one lacks, so this one's may not be real."]}, "run_times": {"relaxation_and_ground_state": ["The learned potential PET-OMat, first guess at the structure, which DFT may not use (24 atoms): 10 s on 4 vCPUs (AMD EPYC).", "r²SCAN single point, 2 runs (24 atoms): 43 s (4×4×4 k-mesh, light settings) and 1.9 min (16 k-points, spin-polarised) on 4 vCPUs.", "r²SCAN single point, 12 runs (spin-polarised): from 39 s (24 atoms, 4×4×4 k-mesh, light settings) to 2.0 min (24 atoms, 5×5×5 k-mesh) on 16 vCPUs (AMD EPYC), summing to 12 min.", "r²SCAN relaxation (24 atoms, 4×4×4 k-mesh, spin-polarised, 6 steps): 2.3 min on 16 vCPUs (AMD EPYC).", "r²SCAN single point with band energies (24 atoms, 5×5×5 k-mesh, bands at 60 k-points, spin-polarised): 2.0 min on 16 vCPUs (AMD EPYC).", "Together these used 4.6 vCPU-hours."]}}